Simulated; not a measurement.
{"formula": "ReB2", "space_group": "P6_3/mmc", "property": "sound speeds, the Debye temperature, and rough estimates of the thermal conductivity", "method": {"name": "Christoffel's equation for sound, starting from the crystal as relaxed in BEEF-vdW", "program": "VASP 6.6.1", "run_in": "BEEF-vdW", "by_quantity": ["Debye temperature, longitudinal speed of sound, transverse speed of sound: BEEF-vdW, from the elastic constants"], "in_general": "The elastic constants, from strained cells in the ground state's own method, give the speeds and the Debye temperature. Cahill's model gives the conductivity of a glass, and Slack's formula a rough one for the crystal, with no scattering calculated and the anharmonicity guessed from Poisson's ratio. In our test on 51 measured crystals, with r²SCAN's elastic constants, Slack's was typically off by a factor of 2.6, either way. The ground state's own program gives the stresses. Our own scripts fit the elastic constants to them, and apply the published formulas."}, "structure": {"cell": {"a": 2.91, "c": 7.505}, "sites": [["Re", "2c", "1/3", "2/3", 0.25], ["B", "4f", "1/3", "2/3", 0.5476]], "relaxed_in": "BEEF-vdW", "starting_structure": "a measured one from the Crystallography Open Database"}, "values": {"longitudinal_sound_speed_of_a_polycrystal_in_km/s": 7.47, "shear_sound_speed_of_a_polycrystal_in_km/s": 4.66, "Debye_mean_of_the_sound_speeds_in_km/s": 5.11, "highest_sound_speed_in_any_direction_in_km/s": 8.97, "lowest_sound_speed_in_any_direction_in_km/s": 4.38, "acoustic_impedance_of_a_polycrystal_in_MRayl": 93.6, "Debye_temperature_from_the_elastic_constants_in_K": 726, "least_lattice_thermal_conductivity_at_300_K_by_Cahill's_model_in_W/(m_K)": 1.58, "lattice_thermal_conductivity_at_300_K_by_Slack's_formula_in_W/(m_K)": null}, "notes_on_the_results": {"notes": ["Sound, from the elastic constants by VASP's BEEF-vdW: in a polycrystal 7.47 km/s lengthwise and 4.66 in shear, from a bulk modulus of 335 GPa, a shear modulus of 273 GPa and a density of 12.54 g/cm³. Its acoustic impedance is 93.6 MRayl.", "The three waves' speeds in km/s are 7.12, 4.55 and 4.38 along a; 8.97, 4.55 and 4.55 along c. Over all directions they range from 4.38 to 8.97.", "Debye temperature: 726 K, from a mean speed of 5.11 km/s, which is over the single crystal's directions and weights the slowest waves most.", "Cahill's model gives 1.58 W/(m K) at 300 K for the conductivity that its lattice would have as a glass, which is roughly the least that it could have.", "In BEEF-vdW it is a metal, whose electrons carry and scatter heat, so Slack's estimate is left out."]}, "run_times": {"this_calculation": ["The learned potential PET-OMat, finite-difference Hessian to precondition DFT's relaxation, 4 runs (6 atoms): 8 to 9 s each on 4 vCPUs (AMD EPYC), summing to 33 s.", "VASP, BEEF-vdW relaxation in a fixed cell for the elastic constants, 4 runs (6 atoms, 4,761 k-points): from 2.0 min (2 steps) to 11 min (3 steps) on 16 vCPUs, summing to 25 min.", "Together these used 6.7 vCPU-hours."]}}